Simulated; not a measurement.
{"formula": "La2NiPd3Sn4", "space_group": "P-4m2", "property": "relaxed structure and formation energy", "method": {"name": "r²SCAN", "program": "dft", "known_error": "On alloys and other crystals with few anions or none in our tests, it missed measured formation enthalpies by 0.05 eV per atom and volumes by 1.5% on average. Its competing phases and elements may have used any of our builds. Put on one zero, their energies agreed within 0.13 meV per atom in nine of ten, but about one magnetic run in fifty ended in another state."}, "notes": ["A learned potential took the relaxation's first steps, and DFT finished it. No distortion of lower symmetry was looked for, except any that an order of spins or orbitals brings, so the crystal may be unstable against one.", "The values with spin–orbit coupling rest on a further run, with no atom moved. All the others leave it out.", "The hull is built from a list of measured and predicted phases of these elements, in the same method. Most of those were relaxed by a learned potential and then loosely by DFT, which in a few left the potential's cell as it was.", "In our tests the cohesive energies of 22 transition metals missed by 0.4 eV per atom on average, and a compound carries its elements' errors in proportion.", "The states at the Fermi level are averaged over about 0.1 eV.", "A label such as Pd1 counts that element's sites, in the structure's order.", "Our list of phases has no other structure of this formula, so none was compared.", "r²SCAN puts grey tin, the reference for Sn, about 0.1 eV per atom too far below white tin, the metal (against the real difference in Mehl et al., arXiv:2010.07168). So a metal's formation energy can be about 0.1 eV too high for each Sn atom, as our fit to measured intermetallics also finds, with a wide scatter. That changes its energy above the hull only where elemental Sn is a competing phase."], "structure": {"cell": {"a": 4.574, "c": 10.636}, "sites": [["La", "2g", 0, 0.5, 0.2398], ["Ni", "1a", 0, 0, 0], ["Pd", "1b", 0.5, 0.5, 0], ["Pd", "2g", 0, 0.5, 0.6333], ["Sn", "1c", 0.5, 0.5, 0.5], ["Sn", "1d", 0, 0, 0.5], ["Sn", "2g", 0, 0.5, 0.8809]], "relaxed_in": "r²SCAN", "before_relaxation": {"source": "a calculated one from the Alexandria database", "space_group": "P-4m2", "cell": {"a": 4.587, "c": 10.797}, "sites": [["La", "2g", 0, 0.5, 0.2373], ["Ni", "1a", 0, 0, 0], ["Pd", "1b", 0.5, 0.5, 0], ["Pd", "2g", 0, 0.5, 0.635], ["Sn", "1c", 0.5, 0.5, 0.5], ["Sn", "1d", 0, 0, 0.5], ["Sn", "2g", 0, 0.5, 0.8792]]}}, "values": {"formation_energy_eV_per_atom": -0.773, "energy_above_hull_meV_per_atom": 24, "cohesive_energy_eV_per_atom": 4.56, "band_gap_eV": 0.0, "states_at_fermi_level_per_eV_per_atom": 0.58, "unenhanced_sommerfeld_coefficient_mJ_per_K2_per_mol_of_atoms": 1.36, "density_g_per_cm3": 8.44, "volume_Å3_per_atom": 22.26, "magnetic_order": "none", "formation_energy_with_spin_orbit_eV_per_atom": -0.771, "band_gap_with_spin_orbit_eV": 0.0, "states_at_fermi_level_with_spin_orbit_per_eV_per_atom": 0.58, "dimensions_of_bonding": 3, "is_polar": false, "nearest_neighbours_Å": {"Ni–Sn": 2.61, "Pd–Sn": 2.61, "La–Ni": 3.43}, "neighbours": {"La": "2 Ni at 3.43 Å, 6 Pd (2 at 3.43 and 4 at 3.51 Å) and 8 Sn (4 at 3.48 and 4 at 3.59 Å) [1 more Sn at 3.82 Å]", "Ni": "4 Sn at 2.61 Å, 4 Pd at 3.23 Å and 4 La at 3.43 Å", "Pd1": "4 Sn at 2.61 Å, 4 Ni at 3.23 Å and 4 La at 3.43 Å", "Pd2": "5 Sn (1 at 2.63 and 4 at 2.69 Å) and 4 La at 3.51 Å", "Sn1 and Sn2": "4 Pd at 2.69 Å, 4 Sn at 3.23 Å and 4 La at 3.59 Å [distorted cuboctahedron]", "Sn3": "2 Ni at 2.61 Å, 3 Pd (2 at 2.61 and 1 at 2.63 Å) and 4 La at 3.48 Å [1 more La at 3.82 Å]"}, "lowest_mixture_of_other_formulas": [{"formula": "LaPd2Sn2", "space_group": "P4/nmm", "share_of_atoms": 0.5, "formation_energy_eV_per_atom": -0.861, "structure_is_by_analogy": true}, {"formula": "LaNiPdSn2", "space_group": "P4/nmm", "share_of_atoms": 0.5, "formation_energy_eV_per_atom": -0.734, "structure_is_by_analogy": true}], "energy_above_that_mixture_meV_per_atom": 24}, "notes_on_the_results": {"notes": ["The formation energy is relative to double hcp La, ferromagnetic fcc Ni, fcc Pd (ferromagnetic in r²SCAN, unlike the real metal; the moments lower that metal by about 10 meV per Pd atom) and grey Sn.", "No lower state came from starting with parallel or opposed spins."]}, "run_times": {"relaxation_and_ground_state": ["The learned potential PET-OMat, first guess at the structure, which DFT may not use (10 atoms): 7 s on 4 vCPUs (AMD EPYC).", "r²SCAN single point, 8 runs: from 13 s (10 atoms, 144 k-points, light settings) to 60 s (20 atoms, 72 k-points, spin-polarised, light settings) on 4 vCPUs (AMD EPYC), summing to 4.0 min.", "r²SCAN single point (20 atoms, 72 k-points, spin-polarised, light settings): 32 s on 16 vCPUs (AMD EPYC).", "r²SCAN relaxation (10 atoms, 192 k-points, 4 steps): 12 s on 16 vCPUs (AMD EPYC).", "r²SCAN single point with band energies (10 atoms, 196 k-points, bands at 121 k-points): 16 s on 16 vCPUs (AMD EPYC).", "r²SCAN single point with density of states (10 atoms, 147 k-points, 1,176-point k-mesh for the density of states): 18 s on 16 vCPUs (AMD EPYC).", "r²SCAN+SOC single point with density of states (10 atoms, 147 k-points, 1,176-point k-mesh for the density of states): 45 s on 16 vCPUs (AMD EPYC).", "Together these used 49 vCPU-minutes."]}}